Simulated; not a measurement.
{"formula": "FeIn2AlO6", "space_group": "R3", "property": "lattice thermal conductivity", "of": {"temperature_K": 300}, "method": {"name": "the phonons' Boltzmann equation with three-phonon, four-phonon and isotope scattering but none by spins, and wave-like tunnelling between branches, on forces from r²SCAN+U", "program": "The DFT code, phono3py 4.13 and FourPhonon 1.3, with our own scripts for the force constants", "known_error": "In our test of r²SCAN near 300 K on 44 crystals that are bonded in three dimensions, it lay typically 13% above single crystals' measured values and 50% above polycrystals', and one in ten was off by a factor of 2. None of those was a metal or a magnet, or held hydrogen."}, "notes": ["In and Al are ordered here on sites with like surroundings, over which a real sample may mix them at random. The conductivity is the ordered model's. Scattering by disorder is left out, so the disordered alloy's may be several times lower, above all where it mixes unlike masses.", "The conductivity is a mean over directions, for the perfect lattice as it is at 0 K, whether or not that survives to this temperature.", "The force constants were fitted to the forces in 70 randomly displaced supercells, with Born charges found by perturbation theory with PBEsol+U, on the crystal as relaxed in that, with a U of 3.5 eV on Fe.", "The strongest bonds set the cubic forces' share, which says little of a loosely held atom.", "The carriers' medians are weighted by the heat that each mode carries, and that of the free path needn't be the product of the other two. These medians follow whichever modes still carry the heat, so more scattering can raise them.", "Branches are counted from the lowest at each wavevector.", "The phonons' mesh has 1,089 wavevectors, and a listed mode's share of the heat is that of all its equivalent wavevectors together. The modes nearest Γ also stand for the longer waves that the mesh misses, so their shares, and those of the lowest frequencies, depend on the mesh.", "Tunnelling between branches is in the conductivity, and is left out of the shares of the heat and of the medians.", "An element's sites are numbered in the order in which the structure lists them.", "The heat capacity and the diffusivity too are the vibrations' alone.", "Wavevectors q are in the reciprocal axes of the conventional cell.", "The remaining notes are on the crystal's structure and ground state.", "In our tests on oxides, the gap in r²SCAN with a U missed measured ones by 0.5 eV on average, and was about as often too wide as too narrow.", "r²SCAN+U can choose the wrong magnetic order, or give one to a crystal that really has none."], "structure": {"cell": {"a": 5.222, "c": 13.735}, "sites": [["Fe", "3a", 0, 0, 0], ["In", "3a", 0, 0, 0.2173], ["In", "3a", 0, 0, 0.7218], ["Al", "3a", 0, 0, 0.5046], ["O", "9b", 0.0031, 0.3854, 0.77], ["O", "9b", 0.0255, 0.6292, 0.2655]], "relaxed_in": "r²SCAN+U (U = 2.5 eV on Fe)", "starting_structure": "a calculated one from the Alexandria database"}, "values": {"conductivity_W_per_m_K": 11, "conductivity_by_axis_W_per_m_K": {"a": 11, "b": 11, "c": 11}, "isotopically_pure_conductivity_W_per_m_K": 11, "conductivity_in_100_nm_grains_W_per_m_K": 5.5, "frequency_below_which_heat_is_carried_in_100_nm_grains_cm-1": {"50%": 88, "90%": 170}, "percent_of_heat_by_the_lowest_three_branches_in_100_nm_grains": 82, "lattice_thermal_diffusivity_mm2_per_s": 3.8, "isochoric_heat_capacity_MJ_per_m3_K": 2.9, "heat_carriers": {"median_free_path_nm": 97, "median_speed_km_per_s": 3.7, "median_lifetime_ps": 24, "percent_of_heat_capacity_that_carries_half_the_heat": 0.44}, "frequency_below_which_heat_is_carried_cm-1": {"50%": 69, "90%": 126}, "percent_of_heat_by_frequency_cm-1": {"0 to 40": 11, "40 to 60": 34, "60 to 80": 18, "80 to 100": 17, "100 to 120": 8, "120 to 140": 5, "140 to 160": 2, "160 to 180": 1, "over 180": 5}, "percent_of_heat_by_branch": {"1": 22, "2": 37, "3": 33, "4": 1, "5": 1, "6": 2, "7 to 30": 5}, "modes_that_carry_the_most_heat": [{"branch": 3, "at": "q = (1/11, 0, 0)", "equivalent_wavevectors": 6, "frequency_cm-1": 50, "speed_km_per_s": 7.3, "lifetime_ps": 57, "percent_of_heat": 9.6}, {"branch": 3, "at": "q = (0, 0, 1/3)", "equivalent_wavevectors": 2, "frequency_cm-1": 53, "speed_km_per_s": 6.3, "lifetime_ps": 80, "percent_of_heat": 4.7}, {"branch": 2, "at": "q = (1/11, 0, 1/3)", "equivalent_wavevectors": 6, "frequency_cm-1": 41, "speed_km_per_s": 3.8, "lifetime_ps": 100, "percent_of_heat": 4.6}, {"branch": 2, "at": "q = (1/11, 0, 0)", "equivalent_wavevectors": 6, "frequency_cm-1": 27, "speed_km_per_s": 4.0, "lifetime_ps": 91, "percent_of_heat": 4.6}, {"branch": 1, "at": "q = (0, 1/11, 1/3)", "equivalent_wavevectors": 6, "frequency_cm-1": 40, "speed_km_per_s": 3.7, "lifetime_ps": 76, "percent_of_heat": 3.5}, {"branch": 3, "at": "q = (1/11, 0, 1/3)", "equivalent_wavevectors": 6, "frequency_cm-1": 72, "speed_km_per_s": 6.5, "lifetime_ps": 24, "percent_of_heat": 3.3}, {"branch": 1, "at": "q = (1/11, 0, 0)", "equivalent_wavevectors": 6, "frequency_cm-1": 25, "speed_km_per_s": 3.7, "lifetime_ps": 67, "percent_of_heat": 2.9}, {"branch": 3, "at": "q = (0, 1/11, 1/3)", "equivalent_wavevectors": 6, "frequency_cm-1": 69, "speed_km_per_s": 6.2, "lifetime_ps": 19, "percent_of_heat": 2.4}], "heat_capacity_weighted_anharmonic_linewidth_percent_of_frequency": 1.8, "cubic_forces_at_classical_thermal_displacements_percent_of_harmonic": 14, "four_phonon_percent_of_heat_carrying_phonons_scattering": 4, "tunnelling_percent_of_conductivity": 3}, "ground_state": {"method": "r²SCAN+U", "program": "dft", "energy_above_hull_meV_per_atom": 60, "magnetic_order": "antiferromagnetic"}, "notes_on_the_results": {"notes": ["The forces are those of the antiferromagnetic state that was calculated, at 0 K. Its spins then have less symmetry than the crystal, so the fit averages the force constants over their domains, and misses the harmonic forces by 0.5%. Heat that the spins carry is left out, and so is their scattering of phonons. That scattering would lower the lattice's part, above all where the spins are disordered. In our test at 300 K, MnF₂, MnO and MnTe, and NiO and Fe₂O₃ with a U, came out at 0.7 to 1.4 times their measured conductivities, but Cr₂O₃ at 3.4 times.", "The conductivity would be 4% higher without four-phonon scattering, and unchanged in the relaxation-time approximation.", "Our own correction for the longest sound waves, which phono3py's mesh samples poorly, gives 16% of the conductivity.", "The grains' walls are taken to scatter every phonon. The conductivity in grains includes 0.31 W/(m K) of tunnelling, which was calculated again with the walls' scattering added to the modes' widths.", "By the fitted force constants, the lowest optical mode at Γ is 146 cm⁻¹, moving the atoms mostly along c, with 86% of its kinetic energy on In (49% on In2 and 36% on In1) and 11% on Fe; and the lowest mode of the waves that double the cell, at q = (0, 1/2, 1), is 104 cm⁻¹, with 76% of its kinetic energy on In (47% on In1 and 29% on In2), 11% on O and 11% on Fe. A mode can be low because its atoms are heavy, so these shares needn't show which atom is held most loosely.", "A separate calculation of its harmonic spectrum, by frozen waves, found no imaginary mode at its own wavevectors."]}, "run_times": {"this_property": ["Drawing of randomly displaced supercells: 2 s on 4 vCPUs (AMD EPYC).", "r²SCAN+U single point, 74 runs (spin-polarised): from 14 s (60 atoms, 2×2×2 k-mesh) to 55 s (100 atoms, 2×2×2 k-mesh) on 16 vCPUs (AMD EPYC), summing to 30 min.", "PBEsol+U single point (20 atoms, 48 k-points, spin-polarised): 15 s on 4 vCPUs (AMD EPYC).", "PBEsol+U single point (20 atoms, 192 k-points, spin-polarised): 35 s on 16 vCPUs (AMD EPYC).", "PBEsol+U relaxation (20 atoms, 48 k-points, spin-polarised, 5 steps): 14 s on 16 vCPUs (AMD EPYC).", "PBEsol+U single point with band energies, 3 runs (20 atoms, 192 k-points, spin-polarised): from 31 s (bands at 15 k-points) to 64 s (bands at 155 k-points) on 16 vCPUs (AMD EPYC), summing to 2.2 min.", "PBEsol+U DFPT permittivity and Born charges with their ground state (20 atoms, 72 k-points, further k-points of its own for the field's response, spin-polarised): 1.8 min on 16 vCPUs (AMD EPYC).", "phono3py and FourPhonon, phonon Boltzmann transport with three-phonon scattering and randomly sampled four-phonon processes, after a fit of force constants to given forces (10 atoms, 1,089 three-phonon q-points): 5.6 min on 16 vCPUs (AMD EPYC).", "Together these used 11 vCPU-hours."]}}